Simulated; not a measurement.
{"formula": "Zr6VRh5", "space_group": "Immm", "property": "Bader charges", "method": {"name": "r²SCAN, with Bader's analysis of the density", "program": "our DFT code", "known_error": "In our tests on over 100 crystals, our DFT code's and VASP's mean charges of an element differed by 0.01 e in the median, and by about 0.3 e at most, in perchlorates, where our DFT code's match a calculation with all the electrons."}, "notes": ["Sites are numbered by element in the order of the structure's list, and are given only where an element's atoms differ by 0.05 e or more.", "A Bader charge is not an oxidation state: in a salt it's usually smaller, and in an alloy it also counts how the atoms share the space.", "Our own script averages the atoms' charges, and gives any maximum of the density on a bond between two like atoms of a non-metal or metalloid to those atoms.", "Electrons between the atoms, as in an electride, count as an atom's unless the density has a maximum there.", "The remaining notes are on the crystal's structure and ground state.", "r²SCAN can give a metal moments that are too large, or that the real one lacks, and can choose the wrong order."], "structure": {"cell": {"a": 4.639, "b": 6.561, "c": 14.096}, "sites": [["Zr", "4g", 0, 0.2573, 0], ["Zr", "8l", 0, 0.2479, 0.3313], ["V", "2b", 0, 0.5, 0.5], ["Rh", "2c", 0.5, 0.5, 0], ["Rh", "4i", 0, 0, 0.1516], ["Rh", "4j", 0.5, 0, 0.3279]], "relaxed_in": "r²SCAN", "starting_structure": "a calculated one from the Alexandria database"}, "values": {"mean_charges_e": {"Zr": 1.46, "V": 0.08, "Rh": -1.76}, "charges_of_unlike_sites_e": {"Rh1": -1.86, "Rh2": -1.84, "Rh3": -1.64}, "mean_basin_volumes_Å3": {"Zr": 14.1, "V": 15.3, "Rh": 22.9}}, "ground_state": {"method": "r²SCAN", "program": "our DFT code", "energy_above_hull_meV_per_atom": 55, "magnetic_order": "ferromagnetic"}, "run_times": {"this_property": ["Our DFT code, r²SCAN single point with Bader charges (12 atoms, 576 k-points, spin-polarised): 56 s on 16 vCPUs (Intel Xeon)."]}}